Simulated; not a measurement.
{"formula": "PbB2O3F2", "space_group": "P31m", "property": "elastic stiffness", "method": {"name": "r²SCAN, from the stresses under strains of about 1% with the atoms relaxed, at 0 K", "program": "dft", "known_error": "In our tests of r²SCAN on semiconductors and insulators without moments, the bulk modulus was typically 6% from the measured one (167 crystals), and the shear modulus 4%, mostly too high (57)."}, "notes": ["The constants are the independent ones, in Voigt's notation, with x along a and y in the plane of a and b.", "The first three moduli are a polycrystal's, as Hill's means of Reuss's and Voigt's bounds, and they give the sound speeds and the Debye temperature. The hydrostatic bulk modulus is a single crystal's, in the limit of zero pressure. The minimum conductivity is Cahill's estimate of what vibrations alone would carry in the same solid fully disordered, at high temperature, and isn't the crystal's.", "An elastically stable crystal can still have unstable vibrations.", "The values leave out spin–orbit coupling.", "The remaining notes are on the crystal's structure and ground state.", "The gap in r²SCAN is typically 20 to 30% too narrow, by our tests.", "With spin–orbit coupling a gap in r²SCAN is usually too narrow, so it needn't be nearer the real one than the gap without."], "structure": {"cell": {"a": 4.527, "c": 4.716}, "sites": [["Pb", "1a", 0, 0, 0], ["B", "2b", "1/3", "2/3", 0.4364], ["O", "3c", 0.3998, 0, 0.3381], ["F", "2b", "1/3", "2/3", 0.7451]], "relaxed_in": "r²SCAN", "starting_structure": "a calculated one from the Open Quantum Materials Database"}, "values": {"bulk_modulus_GPa": 74.5, "shear_modulus_GPa": 58.6, "young_modulus_GPa": 139, "poisson_ratio": 0.19, "elastically_stable": true, "elastic_constants_GPa": {"C11": 239, "C12": 57.3, "C13": 20.8, "C33": 86.7, "C44": 38.6, "C15": 7.2}, "density_g_per_cm3": 6.24, "hydrostatic_bulk_modulus_GPa": 64.2, "bulk_modulus_bounds_GPa": [64.2, 84.8], "shear_modulus_bounds_GPa": [52.4, 64.7], "universal_anisotropy_index": 1.5, "bulk_over_shear_modulus": 1.27, "young_moduli_along_x_y_z_GPa": [221, 221, 83.8], "linear_compressibilities_along_x_y_z_per_TPa": [2.65, 2.65, 10.3], "longitudinal_sound_speed_km_per_s": 4.94, "transverse_sound_speed_km_per_s": 3.06, "mean_sound_speed_km_per_s": 3.38, "debye_temperature_K": 460, "minimum_lattice_thermal_conductivity_W_per_m_K": 1.3}, "ground_state": {"method": "r²SCAN", "program": "dft", "energy_above_hull_meV_per_atom": 0, "magnetic_order": "none"}, "run_times": {"this_property": ["r²SCAN relaxation in a fixed cell for the elastic constants, 4 runs (8 atoms, 294 k-points, 5 steps): 10 to 14 s each on 16 vCPUs (AMD EPYC), summing to 49 s.", "r²SCAN relaxation in a fixed cell for the elastic constants (8 atoms, 294 k-points, 1 step): 9 s on 4 vCPUs (AMD EPYC).", "Together these used 14 vCPU-minutes."]}}